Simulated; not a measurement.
{"formula": "Zr2TaS6", "space_group": "C2/m", "property": "relaxed structure and formation energy", "method": {"name": "r²SCAN+rVV10", "program": "dft", "known_error": "On layered crystals in our tests, it missed measured formation enthalpies by 0.08 eV per atom and volumes by 1.9% on average. Its competing phases and elements may have used any of our builds. Put on one zero, their energies agreed within 0.13 meV per atom in nine of ten, but about one magnetic run in fifty ended in another state."}, "notes": ["A learned potential took the relaxation's first steps, and DFT finished it. No distortion of lower symmetry was looked for, except any that an order of spins or orbitals brings, so the crystal may be unstable against one.", "The values with spin–orbit coupling rest on a further run, with no atom moved. All the others leave it out.", "The hull is built from a list of measured and predicted phases of these elements, in the same method. Most of those were relaxed by a learned potential and then loosely by DFT, which in a few left the potential's cell as it was.", "In our tests the cohesive energies of 22 transition metals missed by 0.4 eV per atom on average, and a compound carries its elements' errors in proportion.", "The states at the Fermi level are averaged over about 0.1 eV.", "A label such as S1 counts that element's sites, in the structure's order.", "The formation energy is relative to ω-Zr (lower in r²SCAN+rVV10 than its usual form), bcc Ta and orthorhombic S₈.", "Our list of phases has no other structure of this formula, so none was compared."], "structure": {"cell": {"a": 13.332, "b": 3.551, "c": 8.526, "beta": 105.85}, "sites": [["Zr", "4i", 0.3337, 0, 0.6696], ["Ta", "2a", 0, 0, 0], ["S", "4i", 0.0228, 0, 0.2963], ["S", "4i", 0.3069, 0, 0.3599], ["S", "4i", 0.3665, 0, 0.9809]], "relaxed_in": "r²SCAN+rVV10", "before_relaxation": {"source": "a calculated one from the Alexandria database", "space_group": "C2/m", "cell": {"a": 14.421, "b": 3.565, "c": 9.12, "beta": 111.66}, "sites": [["Zr", "4i", 0.3338, 0, 0.6684], ["Ta", "2a", 0, 0, 0], ["S", "4i", 0.0285, 0, 0.2849], ["S", "4i", 0.3008, 0, 0.3707], ["S", "4i", 0.373, 0, 0.9702]]}}, "values": {"formation_energy_eV_per_atom": -1.564, "energy_above_hull_meV_per_atom": 36, "cohesive_energy_eV_per_atom": 5.87, "band_gap_eV": 0.0, "states_at_fermi_level_per_eV_per_atom": 0.29, "unenhanced_sommerfeld_coefficient_mJ_per_K2_per_mol_of_atoms": 0.69, "density_g_per_cm3": 4.75, "volume_Å3_per_atom": 21.57, "magnetic_order": "none", "formation_energy_with_spin_orbit_eV_per_atom": -1.562, "band_gap_with_spin_orbit_eV": 0.0, "states_at_fermi_level_with_spin_orbit_per_eV_per_atom": 0.29, "dimensions_of_bonding": 2, "is_polar": false, "nearest_neighbours_Å": {"Ta–S": 2.46, "Zr–S": 2.54}, "neighbours": {"Zr": "6 S (2 at 2.54 and 4 at 2.57 Å) [ZrS₆ octahedron]", "Ta": "6 S (2 at 2.46 and 4 at 2.49 Å) [TaS₆ octahedron]", "S1": "1 Ta at 2.46 Å and 2 Zr at 2.57 Å", "S2": "3 Zr (2 at 2.54 and 1 at 2.57 Å)", "S3": "2 Ta at 2.49 Å and 1 Zr at 2.57 Å"}, "shortest_distances_of_other_pairs_Å": {"Zr–Ta": 3.55, "Zr–Zr": 3.55, "Ta–Ta": 3.55}, "lowest_mixture_of_other_formulas": [{"formula": "ZrS2", "space_group": "P-3m1", "share_of_atoms": 0.667, "formation_energy_eV_per_atom": -1.796, "structure_is_from": "the Materials Project"}, {"formula": "TaS2", "space_group": "P6_3/mmc", "share_of_atoms": 0.333, "formation_energy_eV_per_atom": -1.209, "structure_is_from": "the Materials Project"}], "energy_above_that_mixture_meV_per_atom": 36}, "notes_on_the_results": {"notes": ["Through its 6 S, Zr shares edges with 4 Zr and 2 Ta. Through its 6 S, Ta shares edges with 4 Zr and 2 Ta.", "The strongest bonds, judged by their lengths, form layers, and the shortest contact between those is S–S at 3.53 Å.", "No lower state came from starting with parallel or opposed spins. The first, coarse run had moments, which died in the relaxation."]}, "run_times": {"relaxation_and_ground_state": ["The learned potential PET-MAD, first guess at the structure, which DFT may not use (9 atoms): 9 s on 4 vCPUs (Intel Xeon).", "r²SCAN+rVV10 single point, 4 runs (9 atoms): from 8 s (180 k-points, light settings) to 14 s (60 k-points, spin-polarised) on 4 vCPUs (AMD EPYC), summing to 43 s.", "r²SCAN+rVV10 single point, 8 runs (spin-polarised, light settings): from 7 s (9 atoms, 180 k-points) to 22 s (18 atoms, 96 k-points) on 16 vCPUs (AMD EPYC), summing to 1.7 min.", "r²SCAN+rVV10 relaxation, 3 runs (9 atoms): from 10 s (480 k-points, 4 steps) to 22 s (200 k-points, spin-polarised, 8 steps) on 16 vCPUs (AMD EPYC), summing to 52 s.", "r²SCAN+rVV10 single point with band energies (9 atoms, 240 k-points, bands at 320 k-points): 11 s on 16 vCPUs (AMD EPYC).", "r²SCAN+rVV10 single point with density of states (9 atoms, 135 k-points, 1,080-point k-mesh for the density of states): 10 s on 16 vCPUs (AMD EPYC).", "r²SCAN+rVV10+SOC single point with density of states (9 atoms, 135 k-points, 1,080-point k-mesh for the density of states): 27 s on 16 vCPUs (AMD EPYC).", "Together these used 57 vCPU-minutes."]}}